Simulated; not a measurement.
{"formula": "La3Rh4Sn4", "space_group": "I-43m", "property": "Bader charges", "method": {"name": "r²SCAN, with Bader's analysis of the density", "program": "our DFT code", "known_error": "In our tests on over 100 crystals, our DFT code's and VASP's mean charges of an element differed by 0.01 e in the median, and by about 0.3 e at most, in perchlorates, where our DFT code's match a calculation with all the electrons."}, "notes": ["A Bader charge is not an oxidation state: in a salt it's usually smaller, and in an alloy it also counts how the atoms share the space.", "Our own script averages the atoms' charges, and gives any maximum of the density on a bond between two like atoms of a non-metal or metalloid to those atoms.", "Electrons between the atoms, as in an electride, count as an atom's unless the density has a maximum there.", "The values leave out spin–orbit coupling."], "caution": "The crystal's structure or ground state is in some doubt; see the notes after the results.", "values": {"mean_charges_e": {"La": 1.39, "Rh": -0.9, "Sn": -0.14}, "mean_basin_volumes_Å3": {"La": 25.1, "Rh": 21.1, "Sn": 25.4}}, "structure": {"cell": {"a": 8.053}, "sites": [["La", "6b", 0, 0.5, 0.5], ["Rh", "8c", 0.1245, 0.1245, 0.1245], ["Sn", "8c", 0.3059, 0.3059, 0.3059]], "relaxed_in": "r²SCAN", "starting_structure": "a guess, made by putting other elements into a structure that a learned potential had relaxed, and scaling its cell"}, "ground_state": {"method": "r²SCAN", "program": "our DFT code", "energy_above_hull_meV_per_atom": 119, "magnetic_order": "ferromagnetic"}, "notes_on_the_results": {"notes": ["The remaining notes are on the crystal's structure and ground state.", "Another structure of this formula, one from Alexandria in space group Immm, lies 75 meV per atom below the crystal.", "DFT often gives a metal weak moments that the real one lacks, so this one's may not be real."]}, "run_times": {"this_property": ["Our DFT code, r²SCAN single point with Bader charges (11 atoms, 7×7×7 k-mesh, spin-polarised): 2.1 min on 4 vCPUs (Intel Xeon)."]}}